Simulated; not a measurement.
{"formula": "Cu2NiSn", "space_group": "Fm-3m", "property": "relaxed structure and ground state", "method": {"name": "PBE+D3", "program": "dft", "in_general": "The crystal is relaxed with density functional theory in a plane-wave PAW code, using PBE+D3, with spin. That is PBE, a GGA functional, with the D3(BJ) correction for dispersion forces. DFT starts from a learned potential's guess (PET-MAD or PET-OMat) where that lies near the starting structure, and from the starting structure too where the guess goes far. A few collinear magnetic orders are tried wherever a moment survives, and the relaxation keeps the starting symmetry unless such an order lowers it. All this is at 0 K, for perfectly ordered crystals, without zero-point energy, spin–orbit coupling or a Hubbard U."}, "values": {"volume_Å3_per_atom": 13.41, "density_g_per_cm3": 9.43, "formation_energy_eV_per_atom": 0.023, "band_gap_eV": 0.0, "magnetic_order": "none"}, "structure": {"cell": {"a": 5.986}, "sites": [["Cu", "8c", 0.25, 0.25, 0.25], ["Ni", "4a", 0, 0, 0], ["Sn", "4b", 0.5, 0.5, 0.5]], "relaxed_in": "PBE+D3", "starting_structure": "a calculated one from the Materials Project", "before_relaxation": {"space_group": "Fm-3m", "cell": {"a": 6.051}, "sites": [["Cu", "8c", 0.25, 0.25, 0.25], ["Ni", "4a", 0, 0, 0], ["Sn", "4b", 0.5, 0.5, 0.5]]}}, "notes_on_the_results": {"notes": ["Relaxed Cu₂NiSn: space group Fm-3m, 4 atoms in the primitive cell, 13.41 Å³ per atom, 9.43 g/cm³", "Neighbours: Cu has 4 Sn at 2.59 Å, 4 Ni at 2.59 Å and 6 Cu at 2.99 Å. Ni has 8 Cu at 2.59 Å and 6 Sn at 2.99 Å. Sn has 8 Cu at 2.59 Å and 6 Ni at 2.99 Å.", "Formation energy: 0.023 eV per atom, from fcc Cu (space group Fm-3m), ferromagnetic fcc Ni (space group Fm-3m) and white Sn (space group I4_1/amd; PBE+D3 puts this form 49 meV per atom lower than grey Sn).", "Magnetism: no moments. No lower state came from starting with parallel or opposed spins.", "Band gap (PBE+D3): none, so it is a metal. The density of states at the Fermi level, averaged over about 0.1 eV, is 0.42 per eV per atom."]}, "run_times": {"this_calculation": ["The learned potential PET-OMat, first guess at the structure, which DFT may not use (4 atoms): 7 s on 4 vCPUs (Intel Xeon).", "PBE+D3 single point, 8 runs: from 3 s (4 atoms, 6×6×6 k-mesh, spin-polarised) to 12 s (8 atoms, 432 k-points, spin-polarised, light settings) on 4 vCPUs (AMD EPYC), summing to 37 s.", "PBE+D3 relaxation, 2 runs (4 atoms, 5 steps): 3 s (9×9×9 k-mesh) and 9 s (16×16×16 k-mesh) on 4 vCPUs (AMD EPYC).", "PBE+D3 single point with band energies (4 atoms, 9×9×9 k-mesh, bands at 145 k-points): 4 s on 4 vCPUs (AMD EPYC).", "s-dftd3, D3 dispersion energies at several volumes (4 atoms): 1 s on 4 vCPUs (Intel Xeon).", "Together these used 4.1 vCPU-minutes."]}}